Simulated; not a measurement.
{"formula": "Sr5CaO6", "space_group": "C2/m", "property": "surface energy and band edges", "of": {"face": "(1 3 1)", "termination": "Sr5CaO6, with Sr5CaO6 at 2.55 Å beneath it as cut"}, "method": {"name": "r²SCAN on a slab, with HSE06 for the band edges that are marked so", "program": "dft", "known_error": "In our tests on ten faces, ionisation energies were on average 0.4 eV off in HSE06 and 0.8 in r²SCAN, and up to 1.1 and 1.7 too low (MgO), and seven faces' affinities 0.3 and 0.4 eV off on average, and up to 0.9 and 1.2; the surface energy is untested."}, "notes": ["The band edges are the crystal's own, and leave out the face's states in the gap.", "The cut breaks 12.8 Sr–O (2.54 to 2.63 Å) and 2.6 Ca–O (2.49 Å) bonds per nm², for the two new faces together.", "The slab is bare and stoichiometric. A learned potential (PET-OMat) chose its cut and starting positions, from which r²SCAN relaxed it, with its middle held. A reconstruction may have been missed.", "The remaining notes are on the crystal's structure and ground state.", "The gap in r²SCAN is typically 20 to 30% too narrow, by our tests."], "caution": "Some of these results are doubtful; see the notes after them.", "structure": {"cell": {"a": 6.251, "b": 10.829, "c": 6.247, "beta": 109.48}, "sites": [["Sr", "2a", 0, 0, 0], ["Sr", "4g", 0, 0.3349, 0], ["Sr", "4h", 0, 0.1669, 0.5], ["Ca", "2d", 0, 0.5, 0.5], ["O", "4i", 0.2581, 0, 0.744], ["O", "8j", 0.2436, 0.3383, 0.7456]], "relaxed_in": "r²SCAN", "starting_structure": "a calculated one from the Alexandria database", "slab": {"atoms": 84, "thickness_A": 17.9, "surface_cell": {"a": 8.07, "b": 10.2, "gamma": 108.4}}}, "values": {"surface_energy_J_per_m2": 0.63, "ionisation_energy_eV": 4.02, "electron_affinity_eV": 0.19, "ionisation_energy_hse06_eV": 4.63, "electron_affinity_hse06_eV": -0.21, "gap_at_face_eV": 3.03, "filled_surface_states_above_valence_top_eV": 0.24, "empty_surface_states_below_conduction_bottom_eV": 0.57, "tensile_surface_stress_averaged_over_directions_N_per_m": 1.7, "outer_atoms_move_out_from_slab_middle_A": {"O": -0.09, "Sr": 0.0, "Ca": -0.16}}, "ground_state": {"method": "r²SCAN", "program": "dft", "energy_above_hull_meV_per_atom": 17, "magnetic_order": "none"}, "notes_on_the_results": {"notes": ["The lowest of the face's empty states lies only 0.75 eV under the vacuum level, and so may reach well outside the face."]}, "run_times": {"this_property": ["The learned potential PET-OMat, first guess at the structure, which DFT may not use (12 atoms): 9 s on 4 vCPUs (AMD EPYC).", "The learned potential PET-OMat, screening and relaxations of candidate slabs, 3 runs (at most 128 atoms): from 30 s (1 face) to 7.1 min (17 faces) on 16 vCPUs (AMD EPYC), summing to 8.2 min.", "r²SCAN relaxation in a fixed cell, 6 runs (cell with vacuum): from 16 s (36 atoms, 6 k-points, 4 steps) to 47 s (84 atoms, 4 k-points, 4 steps) on 16 vCPUs (AMD EPYC), summing to 3.1 min.", "r²SCAN single point, 8 runs (cell with vacuum): from 19 s (60 atoms, 4 k-points) to 38 s (84 atoms, 6 k-points) on 16 vCPUs (AMD EPYC), summing to 3.6 min.", "r²SCAN single point, 4 runs: from 11 s (12 atoms, 60 k-points) to 30 s (36 atoms, 4 k-points, cell with vacuum) on 4 vCPUs (AMD EPYC), summing to 70 s.", "r²SCAN single point with band energies, 3 runs (cell with vacuum): from 67 s (60 atoms, 12 k-points, bands at 17 k-points) to 85 s (84 atoms, 6 k-points, bands at 17 k-points) on 16 vCPUs (AMD EPYC), summing to 3.9 min.", "r²SCAN single point with band energies, 2 runs (12 atoms, bands at 1 k-point): 6 s (3×3×3 k-mesh) and 9 s (36 k-points) on 4 vCPUs (AMD EPYC).", "HSE06 single point with band energies (12 atoms, 3×3×3 k-mesh, bands at 3 k-points): 14 s on 16 vCPUs (AMD EPYC).", "HSE06 single point, 3 runs (4 k-points, cell with vacuum): from 9.6 min (36 atoms) to 80 min (60 atoms) on 16 vCPUs (AMD EPYC), summing to 2.4 h.", "Together these used 43 vCPU-hours.", "These runs were for 3 cuts of its faces together."]}}